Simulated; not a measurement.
{"fragment": "Cl", "formula": "Cl", "face": "β-Mo₂N(001)", "about": "Part of a network of reactions for the thermal atomic layer deposition of Mo2N on itself. The slab was cut from the crystal at rev-vdW-DF2's lattice (a = 4.244, c = 7.987 Å), and is 10.3 Å thick, with its lowest 67% of atoms held and Mo and N outermost. In rev-vdW-DF2 it had the lowest surface energy of 12 endings with the film's own formula, of 8 low-index faces that aren't polar, each in its smallest cell. In rev-vdW-DF2's tests of this slab with Cl, CO and an adatom, a finer k-mesh than the energies' moved an energy of adsorption by up to 0.03 eV (1.3%), a wider cell (where the site was the same) by 0.01 eV (0.4%), and more held layers by 0.01 eV (0.6%), where the percentages are of those energies' mean size. In rev-vdW-DF2 3.5% of the bulk crystal's phonon modes are imaginary, down to 125i cm⁻¹, so it may distort, though this slab didn't. By that functional's static energies this ending would take up more N wherever the film is stable, so a lone fragment here binds to a face that would probably be partly covered. Vibrations are taken on a rigid slab, so by the reduced mass the stretch of a bond to one of its N, other than H's, can be a quarter or more too low. The film is taken to be this form of the crystal, though it may grow in another, or be amorphous.", "method": "Plane-wave PAW DFT. rev-vdW-DF2 made the structures and vibrations, from starts that learned potentials proposed, and r²SCAN+rVV10, optB88-vdW and RPBE are single points on those structures. optB88-vdW is close kin to rev-vdW-DF2, so their agreement shows little, and RPBE has no dispersion, so it binds large fragments too weakly. A star marks what is adsorbed. Each fragment is alone in its cell on a clean face, where a film that grows is crowded and rough. Energies are electronic, with no zero-point energy unless they say so. The slab is Mo72N36, with its lowest 72 atoms held, in a cell of 1.08 nm² by 25 Å, with a dipole correction. Its k-mesh is 2×2 shifted for structures and 3×3 shifted for energies, which are extrapolated from a Gaussian smearing of 0.2 eV. Each energy had a search for lower electronic states. rev-vdW-DF2's also tested for a magnet, and the other methods have spin only where it found one. Free molecules and solids were relaxed in rev-vdW-DF2 too, in cells and meshes of their own, and each method has one cutoff for them and the slab. Atoms count as bonded within 1.22 times the sum of their covalent radii plus 0.1 Å, and hollows of different stacking aren't told apart. Wavenumbers are with the slab held still, so by the reduced mass the stretch of a bond to one of its atoms is too low, by up to about half where that atom is much the lighter.", "search": "The learned potential PET-MAD relaxed 32 starts, which were made by docking it at random sites. Another learned potential relaxed 48 more starts. DFT relaxed 3 of the proposed structures.", "known_errors": ["Against 9 binding energies of H, O and small molecules on Ru, Rh and Ir, derived from measurements, the mean absolute error was 0.33 eV (29% of the mean size) in rev-vdW-DF2, 0.49 (43%) in r²SCAN+rVV10, 0.33 (29%) in optB88-vdW and 0.29 (25%) in RPBE. In rev-vdW-DF2, all of them were too strong. RPBE's error is mostly that of NH₃ and two alkanes, which it binds too weakly or not at all. In rev-vdW-DF2, 7 differences between them of over 0.2 eV (0.61 on average) were 25% off, and 100% had the right sign. So rev-vdW-DF2 missed our pass mark (0.2 eV and 25%, with differences under 50% off and 85% right in sign). Trends between faces are barely tested. No measured case had a halogen, a precursor or a large ligand, or was on Mo or a compound.", "A random 75 early fragments were searched again, about three times as hard and from another seed. In rev-vdW-DF2 that found a state over 0.1 eV lower (3% of a mean formation energy) in 6 of them, by at most 0.8 eV. The larger ones among them had had about 50 to 65 starts on PET-MAD, where later ones have 112."], "adsorption_energy_eV": {"reaction": "Cl(g) → Cl*", "unpaired_electrons_in_the_gas": 1, "rev-vdW-DF2": -4.24, "r²SCAN+rVV10": -4.39, "optB88-vdW": -4.22, "RPBE": -3.66, "range": "0.73 eV, 18% of their mean size (0.17 eV without RPBE)", "signs": "agree"}, "formation_energy_eV": {"reaction": "HCl(g) → Cl* + 0.5 H2(g)", "rev-vdW-DF2": -1.96, "r²SCAN+rVV10": -2.12, "optB88-vdW": -2.02, "RPBE": -1.46, "range": "0.66 eV, 35% of their mean size (0.16 eV without RPBE)", "signs": "agree"}, "desorption": {"about": "Whole, by detailed balance with an ideal gas, assuming that every collision sticks with no barrier, on 15 sites a nm². It may react sooner. The adsorbate's atoms vibrate harmonically on a rigid slab, with imaginary modes and those under 50 cm⁻¹ raised to that, which understates the entropy of what is loosely bound.", "°C": [200, 300, 400], "rev-vdW-DF2_zero_point_change_on_adsorbing_eV": 0.03, "free_energy_of_adsorption_at_10_Pa_eV": {"rev-vdW-DF2": [-3.25, -3.05, -2.85], "r²SCAN+rVV10": [-3.41, -3.2, -3.0], "optB88-vdW": [-3.23, -3.03, -2.83], "RPBE": [-2.68, -2.47, -2.27]}, "log10_rate_constant_per_s": {"rev-vdW-DF2": [-30.5, -22.7, -17.3], "r²SCAN+rVV10": [-32.2, -24.1, -18.4], "optB88-vdW": [-30.3, -22.6, -17.1], "RPBE": [-24.4, -17.7, -12.9], "range": [7.8, 6.4, 5.5], "range_without_RPBE": [1.9, 1.5, 1.3]}}, "in_rev-vdW-DF2": {"bonded": "Cl to 2 Mo", "bonds_to_the_slab_Å": {"Cl1–Mo(s)": [2.55, 2.59]}, "bader_charge_e": -0.61, "work_function_eV": {"clean": 4.15, "with_it": 4.36}, "d_band_centre_of_the_bonded_atoms_when_clean_eV": -0.3, "largest_move_of_a_slab_atom_Å": 0.12, "wavenumbers_cm-1": "81 109 227", "structure_Å": "Cl1 0.00 0.00 1.73; Mo(s) 0.76 1.40 -0.31; Mo(s) 0.75 -1.45 -0.23"}, "run_times": ["a search for a fragment's poses with the learned potential PET-MAD (109 atoms): 211 s on 16 vCPUs (Intel Xeon).", "relaxations with a learned potential, and not DFT (109 atoms): 4 s on one shared H100.", "rev-vdW-DF2 relaxation of a slab, 4 runs (108 to 109 atoms): 56 to 125 s each on 16 vCPUs (AMD EPYC, Intel Xeon).", "rev-vdW-DF2 single point on a slab, with a search for lower electronic states, 3 runs (108 to 109 atoms): 35 to 960 s each on 16 vCPUs (AMD EPYC, Intel Xeon).", "r²SCAN+rVV10 single point on a slab, with a search for lower electronic states, 2 runs (108 to 109 atoms): 332 to 606 s each on 16 vCPUs (Intel Xeon).", "optB88-vdW single point on a slab, with a search for lower electronic states, 2 runs (108 to 109 atoms): 86 to 247 s each on 16 vCPUs (AMD EPYC, Intel Xeon).", "RPBE single point on a slab, with a search for lower electronic states, 2 runs (108 to 109 atoms): 160 to 180 s each on 16 vCPUs (Intel Xeon).", "rev-vdW-DF2 force constants of an adsorbate by finite differences in the DFT code (109 atoms): 92 s on 16 vCPUs (AMD EPYC)."]}